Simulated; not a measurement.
{"formula": "Zr2N2S", "space_group": "P-3m1", "property": "vacancy", "of": {"defect": "Zr vacancy", "charge": 0}, "method": {"name": "r²SCAN supercell, relaxed in a fixed cell", "program": "dft", "known_error": "In 25 pure metals the vacancy's energy was 0.3 eV from the measured one on average and up to 1.1 eV off, and five vacancies other than O's in compounds with a gap were 0.2 to 1.1 eV too low; no alloy or metallic compound was checked, and of magnetic compounds only two oxides, whose O vacancies were 0.3 and 0.9 eV too high."}, "notes": ["Only the neutral defect was calculated, though in a crystal with a gap a charged one may cost less.", "The remaining notes are on the crystal's structure and ground state.", "A real form can lie above another if it is made at high pressure or temperature. DFT can also misrank two forms, as r²SCAN puts rutile above anatase, and hcp Co above bcc."], "structure": {"cell": {"a": 3.618, "c": 6.439}, "sites": [["Zr", "2d", "1/3", "2/3", 0.296], ["N", "2d", "1/3", "2/3", 0.6342], ["S", "1a", 0, 0, 0]], "relaxed_in": "r²SCAN", "starting_structure": "a measured one from the Crystallography Open Database"}, "values": {"formation_energy_with_its_atom_put_in_its_element_eV": null, "element_as": null, "change_of_net_moment_muB": null}, "ground_state": {"method": "r²SCAN", "program": "dft", "energy_above_hull_meV_per_atom": 11, "magnetic_order": "none"}, "notes_on_the_results": {"notes": ["Its energy isn't settled. The electrons or holes that it frees crowd the bands of so small a supercell, which can make its energy far too high. In a supercell of 90 atoms that repeats every 10.9 Å, the calculation gave 9.91 eV for the vacancy, against ω-Zr (space group P6/mmm, lower in r²SCAN than its usual form). That is after 2.01 eV was taken off, by an estimate, for electrons or holes that crowd the bands. A lone vacancy's energy in this crystal may be very different, so nothing here counts as a value. A learned potential (PET-OMat) gave DFT its first guess. Five further starting structures for DFT had a new bond or two between the vacancy's anions, or one anion moved into the empty site. Those gave no clearly lower form.", "The remaining notes are on the crystal's structure and ground state.", "The crystal lies 11 meV per atom above another structure of this formula, a measured one (COD 4124514) in space group P6_3/mmc.", "At its size, the gap in r²SCAN is typically 20 to 40% too narrow, by our tests, and can be under half the real one."]}, "run_times": {"this_property": ["The learned potential PET-OMat, relaxations of a supercell with a vacancy (89 atoms, 1 defect position): 63 s on 16 vCPUs (AMD EPYC).", "r²SCAN relaxation in a fixed cell, 11 runs (9 k-points): from 25 s (90 atoms, 5 steps) to 2.5 min (89 atoms, 22 steps) on 16 vCPUs (AMD EPYC), summing to 15 min.", "r²SCAN single point, 20 runs (89 atoms): from 34 s (18 k-points) to 85 s (18 k-points, spin-polarised) on 16 vCPUs (AMD EPYC), summing to 19 min.", "r²SCAN single point, 2 runs (5 atoms): 6 s (162 k-points) and 9 s (324 k-points) on 4 vCPUs (AMD EPYC).", "Together these used 9.3 vCPU-hours.", "Its runs, timed or not, include those on the perfect crystal, but not any shared ones behind its element's energy."]}}